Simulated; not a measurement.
{"formula": "C2H6O2", "space_group": "P2_12_12_1", "property": "point defect", "of": {"defect": "O vacancy", "site": ["O", "4a", 0.0054, 0.649, 0.894]}, "method": {"name": "r²SCAN+rVV10 supercell at one k-point, searched from several starting structures in PBEsol, corrected for its size, and set against HSE06's band edges", "program": "VASP 6.6.1, with our DFT code for the band edges and the permittivity, and pydefect 0.10.1 for the correction", "known_error": "Seven anion vacancies' levels were 0.6 eV from measured ones on average; formation energies were 0.5 eV off for Schottky and Frenkel pairs, nearly all in halides, and a like calculation of neutral oxygen vacancies was 0.8 eV off."}, "notes": ["The remaining notes are on the crystal's structure and ground state.", "In a crystal of molecules, the gap in r²SCAN+rVV10 was typically 35 to 45% narrower than by G₀W₀ in our tests."], "caution": "Some of these results are doubtful; see the notes after them.", "structure": {"cell": {"a": 4.803, "b": 6.724, "c": 9.124}, "sites": [["C", "4a", 0.0257, -0.0099, 0.3712], ["C", "4a", 0.1009, 0.9786, 0.5315], ["H", "4a", 0.0122, 0.8437, 0.5798], ["H", "4a", 0.0934, 0.6014, 0.8026], ["H", "4a", 0.1069, 0.8591, 0.3144], ["H", "4a", 0.122, 0.1219, 0.3224], ["H", "4a", 0.1612, 0.3726, 0.6228], ["H", "4a", 0.1717, 0.0289, 0.0421], ["O", "4a", 0.0054, 0.649, 0.894], ["O", "4a", 0.2318, 0.5056, 0.6502]], "relaxed_in": "r²SCAN+rVV10", "starting_structure": "a measured one from the Crystallography Open Database"}, "values": {"host_band_gap_eV": 7.44, "stable_charges": [2, 0, -1], "transition_levels": [{"charges": "+2/0", "above_valence_band_eV": 1.48, "below_conduction_band_eV": 5.95}, {"charges": "0/-1", "above_valence_band_eV": 7.16, "below_conduction_band_eV": 0.28}], "formation_energy_with_fermi_level_at_valence_band_top_eV": {"+2": -3.21, "+1": -1.08, "0": -0.24, "-1": 6.92}, "formation_energy_with_fermi_level_in_mid_gap_eV": -0.24, "growth_for_these_energies": {"chemical_potentials_from_elements_at_0_K_eV": {"O": -2.56}, "in_equilibrium_with": ["the phases into which the crystal would decompose, in its place", "elemental C", "solid CH₄ from the Materials Project", "solid H₂O from the Materials Project"]}, "unpaired_electrons": {"+2": 0, "0": 0, "-1": 1}, "capture_of_a_carrier": {"charge_before": -1, "captures": "hole", "zero_phonon_line_eV": 7.16, "relaxation_energy_eV": 0.63, "mean_phonon_energy_meV": 199, "huang_rhys_factor": null, "classical_barrier_to_nonradiative_capture_eV": null, "emission_peak_if_radiative_eV": 6.53, "emission_width_at_300_K_eV": 0.83}}, "ground_state": {"method": "r²SCAN+rVV10", "program": "our DFT code", "energy_above_hull_meV_per_atom": 157, "magnetic_order": "none"}, "notes_on_the_results": {"notes": ["Its formation energy is below zero at every Fermi level, so either the crystal takes up this defect in bulk, or a competing phase that would limit it isn't listed.", "Charges from +2 to −2 were calculated, in a supercell of 160 atoms whose images lie 11.3 Å apart. There, at one mean-value k-point, away from Γ, VASP relaxed a range of defect structures with PBEsol, and then, with r²SCAN+rVV10, the best at each charge that the defect held. A relaxation stops, often at its first step in the second functional, once it is predicted to gain under 4 meV more in the first or 8 meV in the second, and that gain is counted. One that runs out of steps may have up to 50 meV left. The size correction (after Kumagai and Oba) uses a static permittivity of 2.9 to 3.4 by axis. Of two sites it is on the one that is lowest at a charge of 0, by 0.02 eV in PBEsol. Its other charges were started only there, and on another site its levels may differ.", "Aligned by the mean electrostatic potential, HSE06's valence-band top lies 0.82 eV below r²SCAN+rVV10's, and its conduction-band bottom 0.51 eV above r²SCAN+rVV10's, whose gap is 6.11 eV with the supercell's settings. Unless it is said below, a deep level stays put while those edges move, so its depth changes by that edge's shift.", "The level (+2/0) takes more than one electron at once (negative U), and there the charge +1 lies 0.64 eV higher.", "At a charge of 0, its nearest H (at first 0.99 Å away) moves about 0.45 Å inwards, and one C and one H have formed a bond of 1.09 Å. At a charge of −1, with one unpaired electron and 33% of the atoms' spin on one O and one H, one H atom nearby moves 1.0 Å, into the empty site, and then has 1 C at 1.10 Å, while one other H atom moves 0.5 Å away from the site. At a charge of +2, one H atom nearby moves 1.1 Å, and then has 1 O at 0.99 Å, while 8 other H atoms move 0.6 to 1.1 Å, and 12 atoms have between them formed 5 H–O bonds of 0.96 to 1.08 Å and 1 C–H bond of 1.10 Å.", "By these energies the crystal can't form from H₂ and O₂ at 1000 K and 1 bar (−0.71 eV for H and −1.10 eV for O), so, of the growths that its competing phases allow, the one that needs the least of those gases is taken, whether or not it is the best. These energies put the crystal 157 meV per atom above its competing phases of other formulas, so it is taken as level with them, which narrows the chemical potentials' range or fixes them.", "At a charge of −1 the defect can capture a hole from the valence-band top, which frees 7.16 eV. The atoms then move, by 4.8 amu^½ Å in mass-weighted distance, and give 0.63 eV to phonons, so the emission peaks at 6.53 eV. Of that relaxation, 0.19 eV is the correction for the cell's size, mostly for the ions' polarisation beyond it. The motion and its forces are only those within the cell. By the forces that set off that motion, the phonons' mean energy is 199 meV. That makes the band 0.83 eV wide at half its height in the cold, and 0.83 eV at 300 K. The classical barrier to capture and the Huang–Rhys factor are too sensitive to the small forces that were left on the initial structure to be given. Any error in HSE06's gap passes into these energies. Stiff modes rule the phonons' mean energy, and far softer ones the atoms' motion, so a Huang–Rhys factor made from that energy couldn't be trusted. The hole is taken from its band's edge, though by this method it first traps itself in this crystal, by 1.12 eV, which would lower the zero-phonon line by as much. In our tests in GaN, this method's emission peaks were 0.15 to 0.9 eV too low.", "Its structures include those of a second search, for the crystal's doping limits, which chooses its own starting structures and charges. It also ran states on another site of O, which are otherwise left out here. At a charge of +2 they would be more stable, so the stable charges and levels on that site may differ. As a check on the capture, its final charge was relaxed in r²SCAN+rVV10 from the initial charge's structure. It ended in another structure, 0.03 eV below the state that is counted. The values leave that gain out.", "With the Fermi level at the valence-band top, the formation energy is 16.30 eV at a charge of −2. By these runs that charge is never stable, and in a larger cell the defect may not keep it.", "With the Fermi level less than 1.60 eV above the valence-band top, or less than 0.51 eV below the conduction-band bottom, its energy is below zero, so it would form until it had pushed the Fermi level back. No growth is in equilibrium with so unstable a crystal. Its own atoms' chemical potentials are on average 0.16 eV higher than those that are used, and one element's may be many times that, which would shift the formation energies, but not the levels.", "The size correction reaches 1.8 eV, so the energy at a charge of +2 is less sure. The level (0/−1) lies inside r²SCAN's own conduction band, and would leave the gap if it moved with that edge to HSE06's. Only the nearest neighbours are listed, so longer bonds may be left out. HSE06 often makes so wide a gap too narrow, by a few tenths of an eV or, in the widest, by over 2 eV, so levels may lie further from one edge or both than is given, and one just inside the true gap may be missed. The edges' error also passes into the formation energies of charged states, and of those with a shallow or localised carrier.", "The remaining notes are on the crystal's structure and ground state.", "Its volume ends 8% smaller than in the measured structure from which it began. The calculation leaves out thermal and zero-point expansion."]}, "run_times": {"this_property": ["Our DFT code, r²SCAN single point (40 atoms, 36 k-points): 8 s on 4 vCPUs (Intel Xeon).", "Our DFT code, r²SCAN single point (40 atoms, 120 k-points): 8 s on 16 vCPUs (AMD EPYC).", "Our DFT code, r²SCAN single point with band energies, 2 runs (40 atoms): 10 s (90 k-points, bands at 4 k-points) and 13 s (36 k-points, bands at 69 k-points) on 16 vCPUs.", "Our DFT code, r²SCAN single point with band energies (40 atoms, 36 k-points, bands at 10 k-points): 17 s on 4 vCPUs (Intel Xeon).", "Our DFT code, HSE06 single point with band energies (40 atoms, 16 k-points, bands at 1 k-point): 62 s on 16 vCPUs (Intel Xeon).", "Our DFT code, r²SCAN DFPT Γ-point phonons, permittivity and Born charges with their ground state (40 atoms, 36 k-points, further k-points of its own for the field's response): 67 s on 16 vCPUs (Intel Xeon).", "pydefect, finite-size charge corrections, 23 runs: 1 to 5 s each on 4 vCPUs, summing to 56 s.", "A calculation may also rest on runs that weren't added for it.", "Its runs, timed or not, include those on the perfect crystal, and any on an element, but not those behind its hull of competing phases."]}}